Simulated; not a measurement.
{"material": "amorphous SiO₂/largely crystalline HfO₂ with an oxide layer of 75% Ce and 25% Sc", "family": "dipole layers between amorphous silica and largely crystalline hafnia", "design": {"dopant": "Ce", "codopant": "Sc", "share": 25}, "added_cations_1e14_per_cm2": {"Ce": 5.44, "Sc": 1.81}, "method": "Learned potentials made this structure. NEP89 quenched the two films, and PET-MAD relaxed them, and then, with every mass set to 25 u, melted the middle of the stack at 5000 K, held it at 3200 K for 4.5 ps, cooled it to 1400 K in 9 ps and then to 100 K, and relaxed it. r²SCAN at 500 eV (PAW, Γ point, dipole correction) then relaxed it for up to 12 steps, towards 0.12 eV/Å. Atoms tagged 0 stayed where the potentials put them, and those tagged 2 moved as one body. The undoped stacks' and crystalline oxides' values were calculated beforehand in the DFT code, with the same PAW files. A threshold shift is the vacuum step of a blank, which is the same stack with a layer of HfO₂, less this stack's.", "check_against_measurements": "This method missed its check: for six elements, differences between mean shifts were 0.32 V off, where 0.25 was allowed and predicting no change gives 0.44. That supports a large change's direction, and not its size. The other quantities are unchecked. No measured shift was compared for Ce. Measured with Sc alone, in other stacks: −0.05 V for a whole film of its oxide, with fixed charge taken out (Adachi et al., ECS Transactions 11(4), 157, 2007).", "limits": "There is no silicon channel, gate metal or fixed charge, and the layer was put at the interface by hand. The potentials have no explicit long-range electrostatics. PET-MAD's energies favour large dipoles more than r²SCAN's do, so it probably exaggerates differences between layers. The slab's free faces can set its gap. The melt's height is fixed by an assumed volume for each oxide, which the added thickness mostly repeats.", "note": "This is one small glass. Its step scatters from glass to glass by 0.6 to 1.2 V, depending on the layer, so only the mean of many is a prediction. A state's shares are as the DFT code divides it among the atoms, and another division would give other shares.", "zero_of_the_shifts": "The blank only adds HfO₂ to HfO₂, which should shift nothing, yet its vacuum step lies 0.26 ± 0.05 V from that of the stack with no layer, for an unknown cause. So the zero of these shifts is unsure by about that much, and those from the blank were mostly more negative than the measured ones.", "threshold_shift_of_all_cells_V": {"mean": -0.376, "standard_error": 0.057, "cells": 125, "mean_from_the_stack_with_no_layer": -0.111}, "r2SCAN": {"vacuum_step_hafnia_less_silica_eV": -1.541, "slab_gap_eV": 1.503, "highest_filled_state_shares": {"Si": 0.0, "O": 0.91, "Hf": 0.02, "Ce": 0.04, "Sc": 0.02}, "lowest_empty_state_shares": {"Si": 0.0, "O": 0.03, "Hf": 0.0, "Ce": 0.97, "Sc": 0.0}, "threshold_shift_V": -0.065, "largest_force_left_eV_per_angstrom": 0.105, "dopants": {"Ce": {"effective_coordination_number": 5.3, "oxygen_bond_angstrom": 2.258, "share_of_its_oxygens_on_Si": 0.41, "share_of_its_oxygens_on_Hf": 0.52}, "Sc": {"effective_coordination_number": 4.99, "oxygen_bond_angstrom": 2.095, "share_of_its_oxygens_on_Si": 0.4, "share_of_its_oxygens_on_Hf": 0.4}}, "Si_O_Si_bridges": 41, "oxygens_on_one_Si": 14, "O_O_bonds": 0}, "structure_from_the_learned_potentials": {"cell_angstrom": [10.5, 10.5, 30.0], "elements": "Si Si O O Si O O Si O Si Si Si O O O O Si Si O O O O Si O O O O O Si O Si O O O O O Si O Si O Si O O O O O O O O O Si O Si Si Si Si O Si O O O O O Si Si O O O O O O Si O Hf O Hf O O O O O O O O O Hf O Hf Hf O O O O O O Hf Hf O Hf Hf O O O O O O Hf Hf O Hf Hf Hf O O Hf O Hf O O Hf O Hf O O Hf Hf O Hf O O O O O O Hf O O O O Hf O Hf O O Ce Ce O O O O Ce Ce O O O O Sc O O O Ce Ce O O Sc O O", "tags": "01100001000110100010110101011010010101101011100000010111000111101101010122212111112121121221121211112112222111212221222222221211222111221122111111111111111111111111111", "positions_angstrom": [[4.136, 7.156, 6.651], [7.037, 9.666, 12.334], [7.793, 2.702, 11.344], [8.192, 3.64, 8.969], [0.783, 10.255, 6.303], [3.46, 0.611, 9.335], [5.888, 6.121, 8.869], [3.637, 4.22, 15.96], [10.328, 5.417, 8.247], [1.398, 2.364, 6.796], [1.23, 7.497, 6.222], [8.884, 9.013, 14.661], [0.008, 8.934, 11.7], [1.045, 3.868, 6.372], [2.723, 2.677, 10.558], [9.166, 0.664, 9.168], [3.33, 0.616, 7.727], [4.938, 7.411, 9.266], [3.495, 0.431, 16.469], [4.761, 0.127, 7.188], [6.158, 2.862, 13.413], [5.884, 5.325, 14.422], [5.347, 4.935, 7.847], [3.175, 0.332, 12.005], [4.253, 4.158, 8.756], [3.578, 2.853, 15.02], [7.31, 9.97, 7.404], [1.465, 6.56, 10.163], [9.166, 8.174, 11.192], [4.71, 5.647, 6.531], [8.836, 3.56, 10.466], [0.608, 2.029, 8.177], [0.932, 1.259, 5.667], [1.114, 0.596, 10.4], [3.703, 7.352, 8.209], [3.491, 8.917, 14.631], [5.804, 9.42, 7.472], [5.234, 2.959, 10.948], [9.272, 5.564, 12.717], [8.168, 1.87, 7.022], [0.028, 1.448, 9.566], [9.794, 10.191, 6.899], [7.828, 9.107, 11.013], [6.285, 0.648, 12.074], [2.542, 7.207, 12.612], [0.265, 6.257, 5.778], [1.03, 7.616, 7.851], [5.348, 8.243, 6.404], [2.071, 10.156, 7.321], [5.714, 8.797, 8.976], [7.937, 3.423, 7.395], [10.192, 2.708, 10.476], [8.584, 0.428, 7.646], [2.669, 1.053, 10.66], [3.928, 3.736, 10.329], [2.793, 6.543, 11.139], [6.418, 3.913, 7.219], [10.377, 4.962, 6.685], [2.784, 7.264, 5.794], [3.435, 5.031, 11.168], [4.153, 7.383, 10.666], [9.27, 4.919, 11.191], [5.178, 7.984, 16.516], [0.256, 6.779, 9.016], [6.366, 2.289, 11.903], [5.889, 8.655, 12.887], [2.973, 2.084, 7.098], [9.511, 7.516, 9.722], [0.846, 8.879, 5.451], [8.756, 7.074, 12.331], [8.918, 4.305, 6.44], [6.922, 4.064, 14.314], [3.363, 0.387, 24.484], [9.983, 7.384, 23.021], [5.849, 2.135, 22.721], [8.585, 5.723, 20.403], [5.847, 5.634, 22.728], [4.28, 2.179, 18.878], [4.637, 9.213, 18.825], [1.91, 4.185, 20.046], [0.515, 5.792, 16.797], [0.35, 0.467, 16.998], [0.598, 9.133, 22.729], [7.754, 7.964, 15.219], [0.596, 5.635, 22.734], [6.864, 9.213, 16.575], [6.885, 5.424, 19.201], [2.07, 2.135, 24.113], [3.415, 9.015, 16.86], [8.612, 3.883, 24.49], [8.573, 2.14, 22.525], [2.065, 9.441, 18.557], [9.721, 7.403, 20.899], [3.326, 2.142, 22.529], [2.033, 7.366, 20.088], [9.983, 3.884, 23.018], [5.68, 0.705, 19.208], [4.501, 7.496, 20.898], [2.868, 2.317, 20.299], [8.4, 2.001, 20.452], [5.848, 9.134, 22.726], [10.416, 8.502, 14.523], [9.247, 3.835, 20.888], [3.324, 9.132, 22.532], [3.361, 3.884, 24.487], [8.57, 5.634, 22.533], [2.069, 5.633, 24.118], [3.153, 9.238, 20.345], [5.847, 10.409, 15.128], [8.451, 9.024, 20.351], [2.069, 9.133, 24.116], [0.501, 0.381, 19.07], [8.612, 0.387, 24.48], [8.61, 7.384, 24.491], [7.318, 9.133, 24.114], [9.816, 9.159, 18.847], [9.986, 0.385, 23.012], [6.171, 3.883, 24.539], [3.32, 5.634, 22.531], [7.32, 2.135, 24.11], [3.36, 7.384, 24.486], [4.736, 0.385, 23.015], [6.173, 0.386, 24.539], [0.92, 3.883, 24.545], [3.097, 5.716, 20.477], [7.318, 5.633, 24.116], [4.428, 3.946, 20.8], [5.379, 4.036, 18.811], [0.923, 0.385, 24.539], [0.92, 7.386, 24.549], [6.17, 7.385, 24.542], [7.27, 8.484, 18.463], [8.644, 10.148, 15.858], [1.956, 0.442, 20.599], [4.732, 3.884, 23.014], [8.572, 9.13, 22.531], [7.215, 0.205, 20.419], [9.978, 5.583, 19.003], [0.598, 2.136, 22.726], [4.733, 7.382, 23.015], [6.753, 2.592, 19.43], [5.827, 7.302, 19.299], [4.481, 0.355, 20.878], [1.81, 0.601, 14.265], [1.73, 1.771, 16.213], [0.58, 7.447, 18.281], [10.325, 3.041, 16.513], [2.386, 3.911, 16.989], [1.864, 7.851, 16.513], [8.287, 9.83, 13.373], [4.317, 0.728, 14.238], [8.624, 1.763, 16.651], [7.449, 3.253, 15.617], [0.117, 5.624, 13.586], [4.325, 5.862, 18.897], [6.772, 0.544, 17.537], [1.226, 6.374, 15.073], [1.548, 2.104, 18.696], [4.978, 4.191, 16.888], [7.202, 7.416, 20.743], [1.538, 9.351, 13.094], [4.916, 7.212, 14.21], [3.231, 5.617, 15.173], [9.74, 0.354, 20.87], [0.654, 4.114, 18.069], [9.389, 1.802, 18.763], [8.172, 4.666, 13.493]]}, "structure_after_r2SCAN": {"cell_angstrom": [10.5, 10.5, 30.0], "elements": "Si Si O O Si O O Si O Si Si Si O O O O Si Si O O O O Si O O O O O Si O Si O O O O O Si O Si O Si O O O O O O O O O Si O Si Si Si Si O Si O O O O O Si Si O O O O O O Si O Hf O Hf O O O O O O O O O Hf O Hf Hf O O O O O O Hf Hf O Hf Hf O O O O O O Hf Hf O Hf Hf Hf O O Hf O Hf O O Hf O Hf O O Hf Hf O Hf O O O O O O Hf O O O O Hf O Hf O O Ce Ce O O O O Ce Ce O O O O Sc O O O Ce Ce O O Sc O O", "tags": "01100001000110100010110101011010010101101011100000010111000111101101010122212111112121121221121211112112222111212221222222221211222111221122111111111111111111111111111", "positions_angstrom": [[4.136, 7.156, 6.651], [6.814, 9.756, 12.111], [7.742, 2.745, 11.372], [8.192, 3.64, 8.969], [0.783, 10.255, 6.303], [3.46, 0.611, 9.335], [5.888, 6.121, 8.869], [3.112, 4.607, 15.658], [10.328, 5.417, 8.247], [1.398, 2.364, 6.796], [1.23, 7.497, 6.222], [8.506, 9.181, 14.533], [-0.237, 9.04, 11.564], [1.045, 3.868, 6.372], [2.652, 2.742, 10.48], [9.166, 0.664, 9.168], [3.33, 0.616, 7.727], [4.938, 7.411, 9.266], [3.016, 0.851, 16.187], [4.761, 0.127, 7.188], [5.945, 2.955, 13.321], [5.434, 5.552, 14.037], [5.347, 4.935, 7.847], [3.104, 0.493, 11.996], [4.253, 4.158, 8.756], [3.108, 3.249, 14.716], [7.31, 9.97, 7.404], [1.412, 6.596, 10.172], [8.965, 8.244, 11.016], [4.71, 5.647, 6.531], [8.791, 3.569, 10.465], [0.608, 2.029, 8.177], [0.932, 1.259, 5.667], [1.089, 0.618, 10.404], [3.703, 7.352, 8.209], [2.99, 9.272, 14.445], [5.804, 9.42, 7.472], [5.17, 3.059, 10.881], [9.0, 5.69, 12.592], [8.168, 1.87, 7.022], [0.001, 1.477, 9.563], [9.794, 10.191, 6.899], [7.647, 9.193, 10.811], [6.122, 0.744, 11.867], [2.453, 7.39, 12.52], [0.265, 6.257, 5.778], [1.03, 7.616, 7.851], [5.348, 8.243, 6.404], [2.071, 10.156, 7.321], [5.714, 8.797, 8.976], [7.937, 3.423, 7.395], [10.153, 2.717, 10.501], [8.584, 0.428, 7.646], [2.634, 1.129, 10.601], [3.855, 3.814, 10.302], [2.742, 6.614, 11.117], [6.418, 3.913, 7.219], [10.377, 4.962, 6.685], [2.784, 7.264, 5.794], [3.334, 5.081, 11.166], [4.134, 7.389, 10.654], [9.162, 4.971, 11.127], [4.661, 8.319, 16.335], [0.256, 6.779, 9.016], [6.27, 2.364, 11.826], [5.668, 8.738, 12.634], [2.973, 2.084, 7.098], [9.452, 7.53, 9.621], [0.846, 8.879, 5.451], [8.486, 7.171, 12.144], [8.918, 4.305, 6.44], [6.515, 4.346, 14.115], [2.54, 0.914, 24.135], [9.16, 7.912, 22.672], [5.026, 2.662, 22.372], [7.852, 6.235, 20.058], [5.024, 6.161, 22.379], [3.591, 2.682, 18.512], [3.981, 9.689, 18.52], [1.191, 4.677, 19.633], [-0.109, 6.212, 16.551], [-0.303, 0.941, 16.667], [-0.225, 9.66, 22.379], [7.341, 8.17, 15.093], [-0.228, 6.163, 22.385], [6.371, 9.553, 16.299], [6.174, 5.918, 18.893], [1.247, 2.663, 23.764], [2.899, 9.406, 16.598], [7.788, 4.411, 24.14], [7.749, 2.667, 22.176], [1.404, 9.984, 18.218], [8.965, 7.923, 20.543], [2.502, 2.669, 22.18], [1.276, 7.856, 19.712], [9.16, 4.412, 22.669], [4.991, 1.201, 18.808], [3.715, 7.999, 20.548], [2.189, 2.776, 19.949], [7.686, 2.51, 20.098], [5.025, 9.661, 22.376], [10.046, 8.668, 14.436], [8.497, 4.354, 20.551], [2.5, 9.66, 22.183], [2.538, 4.411, 24.138], [7.746, 6.161, 22.183], [1.246, 6.161, 23.768], [2.427, 9.75, 20.001], [5.402, 10.572, 14.788], [7.705, 9.528, 20.015], [1.246, 9.66, 23.767], [-0.186, 0.876, 18.765], [7.789, 0.914, 24.13], [7.787, 7.912, 24.142], [6.495, 9.66, 23.764], [9.13, 9.682, 18.529], [9.163, 0.912, 22.663], [5.347, 4.41, 24.19], [2.497, 6.161, 22.182], [6.497, 2.663, 23.76], [2.537, 7.911, 24.137], [3.913, 0.912, 22.665], [5.35, 0.914, 24.19], [0.097, 4.41, 24.196], [2.35, 6.212, 20.12], [6.495, 6.16, 23.767], [3.67, 4.441, 20.471], [4.691, 4.525, 18.526], [0.1, 0.913, 24.19], [0.097, 7.914, 24.199], [5.347, 7.912, 24.192], [6.644, 8.922, 18.221], [8.179, 10.386, 15.638], [1.199, 0.936, 20.306], [3.909, 4.411, 22.664], [7.749, 9.658, 22.182], [6.475, 0.72, 20.062], [9.257, 6.075, 18.667], [-0.225, 2.664, 22.376], [3.91, 7.91, 22.666], [6.053, 3.071, 19.075], [5.108, 7.781, 18.986], [3.711, 0.92, 20.482], [1.348, 0.945, 13.993], [1.171, 2.207, 15.914], [-0.142, 7.927, 17.958], [9.767, 3.444, 16.124], [1.784, 4.346, 16.594], [1.438, 8.134, 16.38], [8.034, 9.942, 13.174], [3.886, 1.165, 14.09], [8.108, 2.105, 16.328], [6.916, 3.705, 15.539], [-0.175, 5.78, 13.47], [3.611, 6.336, 18.568], [6.185, 0.93, 17.2], [0.799, 6.719, 14.909], [0.914, 2.562, 18.334], [4.428, 4.614, 16.594], [6.427, 7.924, 20.461], [1.229, 9.634, 12.933], [4.495, 7.506, 13.982], [2.819, 6.024, 14.896], [8.981, 0.875, 20.523], [-0.026, 4.553, 17.748], [8.768, 2.374, 18.435], [7.834, 4.858, 13.344]]}, "run_times": ["melt and quench of 2 cells with the learned potential PET-MAD, 64 runs (167 atoms): 2,553 to 7,236 s each on 4 vCPUs (AMD EPYC, Intel Xeon).", "r²SCAN relaxation, 128 runs (167 atoms): 514 to 8,829 s each on 16 vCPUs (AMD EPYC, Intel Xeon).", "HSE06 single point, 4 runs (167 atoms): 463 to 1,348 s each on 16 vCPUs (AMD EPYC, Intel Xeon)."]}